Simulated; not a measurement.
{"material": "amorphous Al₀.₈Y₀.₂O₁.₅ on GaN", "family": "amorphous insulators on GaN and silicon carbide", "design": {"channel": "GaN", "host": "Al", "guest": "Y", "share": 0.2, "nitrogen": 0}, "what": "one cell of amorphous Al₀.₈Y₀.₂O₁.₅", "formula": "Al37Y9O69", "method": "Quenched from the melt with the learned potential PET-MAD, which also gave the vibrations, and relaxed with its cell in r²SCAN (our DFT code). The gap with vibrations is from one snapshot, so its difference from the gap at rest is noisy. A gap is at Γ. It passes over one filled level for every 20 anions, and up to as many empty ones that are spread over fewer than ten atoms. Our DFT code is version 0.2.0, and VASP is version 6.6.1, in our patched build r10. PET-MAD gives forces in two ways, as the gradient of its energy and by a quicker direct prediction, which needn't agree with it. This cell was quenched with the gradient, and the glasses in the method's own check against measurements with the direct forces. The optical permittivity is from r²SCAN in VASP.", "check_against_measurements": {"summary": "Barriers for holes were compared with 18 photoemission values from three groups, mostly of simple oxides on GaN. A change of insulator within one group's values was 0.63 eV off, against 1.03 eV for predicting no change, but among the metal oxides alone it was hardly better than predicting no change. Barriers for electrons failed the same check (1.6 eV off, no better than no change), and oxynitrides, the interface's own dipole and the other properties are unchecked.", "properties": {"barrier for holes": {"bar": "missed, with an error in a change of 0.63 eV, where 0.5 was allowed and predicting no change gives 1.03", "least_change_taken_as_resolved": "0.65 eV"}}, "failed": {"barrier for electrons": "an error in a change of 1.63 eV, against a bar of 0.50 and 1.60 for predicting no change"}}, "known_limit": "Against 12 measured cases on GaN and SiC, ten of this method's conduction edges were within about 0.8 eV, as often high as low. MgO's was about 3 eV too low, and that of an oxide of Al and Ti 1.5 eV too high. So a change in the barrier for electrons between insulators was no better than predicting none.", "caveats": ["By our own rule, a cell is partly crystallised if its cations' strongest Bragg peak is over half a perfect crystal's. Glassy ones have 0.15 to 0.4 of it, and some lie between.", "The hybrid's gaps of these glasses can miss those of real films by about 2 eV either way. Silica's is 9.9 eV against a measured 8.9 (Afanas'ev and Stesmans, 2000), and MgO's barriers on GaN are 2.3 eV for holes and 0.1 for electrons, against a measured 1.2 and 2.8 (Supardan and colleagues, 2019)."], "quench_ps": 13.8, "partly_crystallised": false, "density_g_cm3": 3.494, "optical_permittivity_zz": 2.907, "gap_ev": {"r2scan": 4.429, "hse06": 5.496, "dielectric_dependent_pbe0": 7.155, "dielectric_dependent_pbe0_with_vibrations": 6.827}, "cations": {"Al": {"anions_around": 4.514, "median_bond_angstrom": 1.8}, "Y": {"anions_around": 6.556, "median_bond_angstrom": 2.319}}, "largest_force_left_ev_angstrom": 0.034, "structure_from_learned_potential": {"lattice_angstrom": [[11.155, 0.0, 0.0], [0.0, 11.155, 0.0], [0.0, 0.0, 11.155]], "sites_fractional": [["O", 0.5273, 0.8389, 0.733], ["O", 0.2057, 0.2421, 0.7978], ["O", 0.1163, 0.4872, 0.8098], ["O", 0.4722, 0.2484, 0.2088], ["Al", 0.6692, 0.9214, 0.7779], ["Al", 0.4325, 0.131, 0.5555], ["Al", 0.4183, 0.6228, 0.5161], ["Al", 0.8756, 0.4274, 0.5507], ["O", 0.9475, 0.2845, 0.5457], ["Y", 0.1513, 0.5437, 0.6172], ["O", 0.9486, 0.5531, 0.6166], ["Al", 0.5021, 0.1777, 0.0692], ["Y", 0.296, 0.1545, 0.2694], ["O", 0.7463, 0.7901, 0.7124], ["Al", 0.4295, 0.9026, 0.1427], ["Al", 0.7226, 0.7375, 0.4454], ["Al", 0.6623, 0.9718, 0.0115], ["O", 0.9483, 0.6617, 0.2566], ["O", 0.064, 0.9552, 0.5519], ["Al", 0.8461, 0.6588, 0.6973], ["O", 0.6486, 0.1164, 0.0774], ["Al", 0.5532, 0.3992, 0.1737], ["O", 0.483, 0.176, 0.6965], ["Al", 0.9196, 0.1748, 0.9385], ["O", 0.1845, 0.5857, 0.2151], ["O", 0.7672, 0.9434, 0.1783], ["Al", 0.9172, 0.1777, 0.431], ["Y", 0.1835, 0.0869, 0.9392], ["O", 0.4175, 0.2103, 0.9306], ["O", 0.9647, 0.6991, 0.8041], ["O", 0.209, 0.4103, 0.0373], ["O", 0.697, 0.0267, 0.6657], ["O", 0.8859, 0.7628, 0.4797], ["Al", 0.3281, 0.3704, 0.435], ["O", 0.055, 0.1488, 0.3575], ["O", 0.4307, 0.5019, 0.1652], ["O", 0.6334, 0.1904, 0.505], ["O", 0.9456, 0.4947, 0.9964], ["O", 0.2625, 0.3524, 0.2894], ["Al", 0.6432, 0.9074, 0.2818], ["Al", 0.0497, 0.3875, 0.0525], ["Al", 0.2152, 0.3803, 0.8726], ["O", 0.0014, 0.3467, 0.1922], ["Y", 0.9592, 0.8718, 0.9065], ["O", 0.3564, 0.7771, 0.0834], ["O", 0.7678, 0.9187, 0.9102], ["O", 0.5733, 0.8641, 0.085], ["O", 0.3897, 0.0526, 0.1111], ["Al", 0.999, 0.1859, 0.207], ["O", 0.153, 0.8052, 0.2293], ["Al", 0.6577, 0.4947, 0.6855], ["Al", 0.2768, 0.4643, 0.1766], ["Y", 0.1272, 0.2148, 0.6268], ["O", 0.4267, 0.4848, 0.4515], ["O", 0.5745, 0.0204, 0.879], ["O", 0.4978, 0.9985, 0.5016], ["O", 0.8463, 0.0511, 0.4872], ["O", 0.3233, 0.6176, 0.6456], ["Al", 0.9345, 0.9194, 0.4696], ["Al", 0.4083, 0.5969, 0.7941], ["O", 0.6813, 0.5087, 0.1233], ["Al", 0.6088, 0.728, 0.6523], ["O", 0.5667, 0.3388, 0.0231], ["Al", 0.9624, 0.6358, 0.4148], ["O", 0.7367, 0.3881, 0.604], ["O", 0.3457, 0.7199, 0.4034], ["O", 0.7652, 0.5534, 0.789], ["O", 0.7217, 0.6284, 0.5691], ["Al", 0.4481, 0.0944, 0.8238], ["O", 0.1153, 0.6456, 0.4472], ["O", 0.3559, 0.4438, 0.8357], ["O", 0.3297, 0.9947, 0.8106], ["Al", 0.7614, 0.1066, 0.1947], ["Al", 0.3686, 0.859, 0.7368], ["O", 0.1286, 0.0828, 0.1571], ["O", 0.2118, 0.3705, 0.5455], ["Al", 0.8638, 0.8107, 0.2183], ["O", 0.6455, 0.3543, 0.2973], ["O", 0.5992, 0.3805, 0.791], ["O", 0.89, 0.1359, 0.0929], ["O", 0.8066, 0.2577, 0.8695], ["Al", 0.575, 0.2236, 0.3579], ["Al", 0.2144, 0.9671, 0.5196], ["Y", 0.8224, 0.4279, 0.2455], ["Al", 0.4348, 0.8572, 0.4484], ["Al", 0.6731, 0.0334, 0.5053], ["Al", 0.0651, 0.6956, 0.1457], ["O", 0.6939, 0.8926, 0.4369], ["O", 0.1279, 0.6646, 0.9965], ["O", 0.1554, 0.8972, 0.9537], ["Y", 0.7399, 0.4345, 0.9379], ["Al", 0.0299, 0.5881, 0.8953], ["O", 0.2394, 0.9781, 0.3615], ["O", 0.8822, 0.4968, 0.4095], ["Al", 0.4793, 0.3622, 0.8912], ["O", 0.4176, 0.2321, 0.43], ["O", 0.4823, 0.8822, 0.2925], ["O", 0.8437, 0.2136, 0.2933], ["O", 0.9462, 0.7939, 0.0836], ["O", 0.0512, 0.2592, 0.9676], ["Al", 0.2127, 0.6931, 0.33], ["Y", 0.686, 0.2196, 0.6988], ["O", 0.9624, 0.9138, 0.3106], ["O", 0.3255, 0.7374, 0.836], ["O", 0.6402, 0.0798, 0.3065], ["Al", 0.1107, 0.9563, 0.2649], ["O", 0.7199, 0.7452, 0.2813], ["O", 0.2717, 0.1072, 0.5658], ["Al", 0.2466, 0.7721, 0.9701], ["Y", 0.535, 0.6583, 0.0869], ["O", 0.9983, 0.0612, 0.8616], ["O", 0.3204, 0.8678, 0.5831], ["O", 0.5138, 0.5867, 0.9195], ["O", 0.5382, 0.7395, 0.5049], ["O", 0.532, 0.5907, 0.6845]]}, "structure_after_r2scan": {"lattice_angstrom": [[11.034, -0.025, -0.192], [-0.025, 11.166, 0.223], [-0.192, 0.223, 11.203]], "sites_fractional": [["O", 0.5291, 0.8352, 0.7396], ["O", 0.2009, 0.2394, 0.7933], ["O", 0.1097, 0.4867, 0.8124], ["O", 0.4706, 0.2466, 0.2062], ["Al", 0.6708, 0.9193, 0.78], ["Al", 0.4345, 0.1277, 0.5518], ["Al", 0.4188, 0.6259, 0.5239], ["Al", 0.8698, 0.4264, 0.5527], ["O", 0.9419, 0.2838, 0.5512], ["Y", 0.1513, 0.5335, 0.6191], ["O", 0.947, 0.5512, 0.615], ["Al", 0.497, 0.1776, 0.0693], ["Y", 0.2961, 0.1568, 0.2739], ["O", 0.7491, 0.7917, 0.7113], ["Al", 0.4255, 0.9017, 0.1401], ["Al", 0.7178, 0.7386, 0.4464], ["Al", 0.6637, 0.9738, 0.0111], ["O", 0.9449, 0.6605, 0.2571], ["O", 0.0676, 0.9413, 0.5548], ["Al", 0.847, 0.6585, 0.693], ["O", 0.6455, 0.1183, 0.0716], ["Al", 0.554, 0.4003, 0.1678], ["O", 0.4842, 0.1752, 0.6904], ["Al", 0.9255, 0.1809, 0.9419], ["O", 0.1835, 0.5839, 0.2171], ["O", 0.766, 0.9473, 0.1765], ["Al", 0.9147, 0.1796, 0.4363], ["Y", 0.1898, 0.0841, 0.9403], ["O", 0.4159, 0.2058, 0.9244], ["O", 0.9652, 0.7008, 0.7999], ["O", 0.2127, 0.4134, 0.0405], ["O", 0.7023, 0.0263, 0.668], ["O", 0.8859, 0.7582, 0.4793], ["Al", 0.3334, 0.3724, 0.436], ["O", 0.0587, 0.1604, 0.374], ["O", 0.4343, 0.5062, 0.1653], ["O", 0.6485, 0.1893, 0.5007], ["O", 0.9438, 0.495, 0.9982], ["O", 0.2669, 0.3535, 0.2906], ["Al", 0.6433, 0.913, 0.2824], ["Al", 0.053, 0.3893, 0.0561], ["Al", 0.2035, 0.3719, 0.8766], ["O", 0.006, 0.3471, 0.1945], ["Y", 0.9591, 0.8706, 0.9033], ["O", 0.3561, 0.7728, 0.0836], ["O", 0.7661, 0.9116, 0.9156], ["O", 0.5683, 0.8684, 0.0817], ["O", 0.3801, 0.0531, 0.1077], ["Al", 0.9999, 0.1877, 0.2193], ["O", 0.153, 0.8017, 0.228], ["Al", 0.6539, 0.4953, 0.6824], ["Al", 0.2796, 0.4678, 0.1776], ["Y", 0.1305, 0.2114, 0.6175], ["O", 0.4265, 0.491, 0.4579], ["O", 0.5796, 0.0231, 0.8726], ["O", 0.5016, 0.0008, 0.4966], ["O", 0.8528, 0.0467, 0.4903], ["O", 0.3176, 0.62, 0.6466], ["Al", 0.936, 0.9144, 0.4692], ["Al", 0.4033, 0.5953, 0.7939], ["O", 0.6832, 0.5093, 0.1166], ["Al", 0.6091, 0.7306, 0.6555], ["O", 0.56, 0.3396, 0.0216], ["Al", 0.959, 0.6325, 0.4169], ["O", 0.7299, 0.3899, 0.6047], ["O", 0.3436, 0.7234, 0.4071], ["O", 0.7654, 0.5517, 0.786], ["O", 0.7188, 0.6295, 0.5721], ["Al", 0.4482, 0.0946, 0.8196], ["O", 0.1149, 0.6371, 0.4466], ["O", 0.3467, 0.4414, 0.8352], ["O", 0.3305, 0.992, 0.8089], ["Al", 0.7612, 0.1108, 0.191], ["Al", 0.3693, 0.8576, 0.7397], ["O", 0.1249, 0.0855, 0.1692], ["O", 0.2168, 0.3678, 0.5428], ["Al", 0.8622, 0.812, 0.2178], ["O", 0.6496, 0.3548, 0.292], ["O", 0.5943, 0.3789, 0.7882], ["O", 0.8915, 0.1469, 0.0955], ["O", 0.8086, 0.2619, 0.8688], ["Al", 0.5808, 0.2234, 0.3557], ["Al", 0.2155, 0.9629, 0.5201], ["Y", 0.8279, 0.4333, 0.2416], ["Al", 0.4316, 0.8614, 0.4452], ["Al", 0.6807, 0.032, 0.5084], ["Al", 0.0614, 0.6943, 0.1451], ["O", 0.6987, 0.8951, 0.4365], ["O", 0.1221, 0.6656, 0.9978], ["O", 0.1573, 0.8968, 0.9545], ["Y", 0.7364, 0.4342, 0.9358], ["Al", 0.0275, 0.5871, 0.8939], ["O", 0.2424, 0.9723, 0.3638], ["O", 0.8749, 0.4959, 0.4102], ["Al", 0.4742, 0.359, 0.8853], ["O", 0.4251, 0.2356, 0.4296], ["O", 0.4816, 0.886, 0.2906], ["O", 0.8455, 0.2122, 0.2931], ["O", 0.943, 0.7976, 0.0841], ["O", 0.0609, 0.2682, 0.9646], ["Al", 0.2119, 0.6873, 0.3318], ["Y", 0.6879, 0.2185, 0.7006], ["O", 0.965, 0.9128, 0.3115], ["O", 0.3208, 0.7347, 0.8366], ["O", 0.6416, 0.0826, 0.301], ["Al", 0.114, 0.9484, 0.2634], ["O", 0.7166, 0.7491, 0.2828], ["O", 0.2741, 0.1041, 0.5586], ["Al", 0.245, 0.7685, 0.9687], ["Y", 0.5385, 0.6608, 0.0807], ["O", 0.9966, 0.0634, 0.8734], ["O", 0.3272, 0.8678, 0.5847], ["O", 0.5141, 0.5858, 0.9166], ["O", 0.5392, 0.7463, 0.5066], ["O", 0.5273, 0.5926, 0.6824]]}, "run_times": ["r²SCAN and HSE06 on the channel's crystal in our DFT code (4 atoms): 11 s on 16 vCPUs (Intel Xeon).", "melt and quench of the insulator on the channel with PET-MAD, 10 runs (302 atoms): 783 to 1,766 s each on 16 vCPUs (AMD EPYC, Intel Xeon).", "r²SCAN relaxation of the stack in our DFT code, 10 runs (392 atoms): 323 to 1,390 s each on 16 vCPUs (AMD EPYC, Intel Xeon).", "melt, quench and vibrations of the glass with PET-MAD, on its energy's gradient, 6 runs (115 atoms): 5,129 to 5,191 s each on 4 vCPUs (AMD EPYC).", "r²SCAN relaxation of the glass in our DFT code, 6 runs (115 atoms): 86 to 581 s each on 16 vCPUs (AMD EPYC, Intel Xeon).", "levels of the glass in our DFT code, once with HSE06 and twice with dielectric-dependent PBE0, 6 runs (115 atoms): 126 to 533 s each on 16 vCPUs (AMD EPYC, Intel Xeon)."]}